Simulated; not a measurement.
{"formula": "C4H10N4Si", "space_group": "P2_1", "property": "orbital make-up of the electronic states", "method": {"name": "r²SCAN+rVV10, with Löwdin's projections of the states", "program": "our DFT code", "known_error": "In our tests on 61 crystals, our DFT code and VASP agreed within 0.05 eV on a centre and 1 point on a share nine times in ten, but another choice of orbitals often changes a share by 10 to 60% of itself, and typically moves a centre by 0.1 eV, or by 0.3 for an early metal's d and 0.7 for a metal's p."}, "notes": ["Our DFT code projects the states on free atoms' orbitals, made orthogonal by Löwdin's method, and our own script averages over energy, so counts and shares are approximate.", "A shell's centre is the mean energy of the middle 80% of its filled states, over all its element's atoms, and its marks are the means around their 10% and 90% points. Its count includes its share of the bonds, so a formally empty shell has one too.", "Energies are from the valence-band top, and states are counted down to −12 eV. A shell may have gaps between its marks, so its centre is a mean and needn't be a level. Weight in a distant band can pull a mark far out, and the centre too.", "The shares of the highest filled and the lowest empty state are means over any states that are degenerate with them. Those within 0.3 eV can differ, since a flatter band nearby can outweigh that state.", "The rest of the states lies in shells that aren't named, such as most elements' outer s, or in no orbital, as between the atoms.", "The remaining notes are on the crystal's structure and ground state.", "In a crystal of molecules, the gap in r²SCAN+rVV10 was typically 35 to 45% narrower than by G₀W₀ in our tests."], "caution": "Some of these results are doubtful; see the notes after them.", "values": {"filled_shells": {"Si 3p": {"electrons_per_atom": 1.7, "centre_eV": -3.74, "lower_mark_eV": -10.6, "upper_mark_eV": -0.3}, "C 2p": {"electrons_per_atom": 3.4, "centre_eV": -2.62, "lower_mark_eV": -5.8, "upper_mark_eV": -0.4}, "N 2p": {"electrons_per_atom": 3.4, "centre_eV": -3.26, "lower_mark_eV": -9.6, "upper_mark_eV": -0.2}, "H 1s": {"electrons_per_atom": 0.8, "centre_eV": -4.96, "lower_mark_eV": -11.0, "upper_mark_eV": -1.9}}, "shares_within_0.3_eV_of_the_valence_band_top_percent": {"N 2p": 54, "C 2p": 25, "Si 3p": 5, "H 1s": 3, "the rest": 13}, "shares_within_0.3_eV_of_the_conduction_band_bottom_percent": {"N 2p": 79, "C 2p": 13, "H 1s": 1, "Si 3p": 1, "the rest": 5}, "shares_of_the_highest_filled_state_percent": {"N 2p": 63, "C 2p": 17, "Si 3p": 2, "H 1s": 1, "the rest": 16}, "shares_of_the_lowest_empty_state_percent": {"N 2p": 75, "C 2p": 15, "H 1s": 2, "Si 3p": 1, "the rest": 7}}, "structure": {"cell": {"a": 5.889, "b": 10.389, "c": 6.333, "beta": 104.61}, "sites": [["Si", "2a", 0.0648, -0.0021, 0.1986], ["C", "2a", 0.0807, 0.3439, 0.7688], ["C", "2a", 0.1077, 0.644, 0.7802], ["C", "2a", 0.2065, -0.0009, 0.9688], ["C", "2a", 0.4523, 0.915, 0.5547], ["N", "2a", 0.3146, 0.0064, 0.4387], ["N", "2a", 0.3709, 0.4687, 0.3024], ["N", "2a", 0.4023, 0.5969, 0.3329], ["N", "2a", 0.4117, 0.1207, 0.5135], ["H", "2a", -0.0016, 0.2306, 0.2225], ["H", "2a", 0.036, 0.7618, 0.2327], ["H", "2a", 0.141, 0.3414, 0.6193], ["H", "2a", 0.0736, -0.0058, 0.8138], ["H", "2a", 0.1683, 0.6419, 0.6308], ["H", "2a", 0.2331, 0.3321, 0.9075], ["H", "2a", 0.2595, 0.6499, 0.9207], ["H", "2a", 0.323, 0.9162, 0.9796], ["H", "2a", 0.3105, 0.0862, -0.0298], ["H", "2a", 0.4236, 0.813, 0.5319]], "relaxed_in": "r²SCAN+rVV10", "starting_structure": "a measured one from the Crystallography Open Database"}, "ground_state": {"method": "r²SCAN+rVV10", "program": "our DFT code", "energy_above_hull_meV_per_atom": 299, "magnetic_order": "none"}, "notes_on_the_results": {"notes": ["What a shell has below the lowest energy that is counted, as in the 2s bands of N, O and F, is left out, so its count can be short. That limit may run through a band here, so the marks and centres of Si 3p and H 1s may depend on it.", "The remaining notes are on the crystal's structure and ground state.", "Its volume ends 6% smaller than in the measured structure from which it began. The calculation leaves out thermal and zero-point expansion."]}, "run_times": {"this_property": ["Our DFT code, r²SCAN+rVV10 single point with density of states (38 atoms, 60 k-points, 540-point k-mesh for the density of states): 1.9 min on 16 vCPUs (Intel Xeon)."]}}